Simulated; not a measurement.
{"formula": "Sr2ScRhO5", "space_group": "Cmc2_1", "property": "effective masses", "method": {"name": "r²SCAN without spin–orbit coupling or phonons, as the bare bands' conductivity masses, averaged over each edge's carriers at 300 K", "program": "The DFT code and BoltzTraP2 26.3.1"}, "notes": ["A carrier's mass is the harmonic mean over directions.", "The distance to the next band is the least at one k-point, among the states within 0.1 eV of the edge.", "Coordinates of k are in the reciprocal axes of the conventional cell.", "The remaining notes are on the crystal's structure and ground state.", "In our tests on compounds of Rh, Ir, Pd, Pt or Au with oxygen or a halogen, the gap in r²SCAN was typically 30 to 50% narrower than HSE06's, which may itself be too wide."], "caution": "Some of these results are doubtful; see the notes after them.", "values": {"electron_mass_mₑ": 1.8, "electron_masses_by_direction_mₑ": {"along a": 0.92, "along c": 1.8, "along b": 36}, "electron_density_of_states_mass_mₑ": 4.4, "effective_density_of_conduction_states_at_300_K_per_cm3": 2.3e+20, "conduction_bottom_at": "near k = (0.39, 1, 0)", "distance_to_the_next_conduction_band_eV": 0.12, "hole_mass_mₑ": 5.4, "hole_masses_by_direction_mₑ": {"along a": 2.1, "along b": 18, "along c": 34}, "hole_density_of_states_mass_mₑ": 11, "effective_density_of_valence_states_at_300_K_per_cm3": 8.7e+20, "valence_top_at": "near k = (0.48, 0, 0)", "distance_to_the_next_valence_band_eV": 0.0}, "structure": {"cell": {"a": 3.411, "b": 13.345, "c": 10.604}, "sites": [["Sr", "4a", 0, 0.1055, 0], ["Sr", "4a", 0, 0.1411, 0.383], ["Sc", "4a", 0, 0.4627, 0.2158], ["Rh", "4a", 0, 0.2182, 0.6567], ["O", "4a", 0, 0.0645, 0.6255], ["O", "4a", 0, 0.2807, 0.0366], ["O", "4a", 0, 0.3063, 0.2752], ["O", "4a", 0, 0.3777, 0.6789], ["O", "4a", 0, 0.4989, 0.3938]], "relaxed_in": "r²SCAN", "starting_structure": "a calculated one from the Alexandria database"}, "ground_state": {"method": "r²SCAN", "program": "dft", "energy_above_hull_meV_per_atom": 117, "magnetic_order": "none"}, "notes_on_the_results": {"notes": ["The gap of these bands, 1.36 eV, is well under HSE06's with spin–orbit coupling, 2.90, but HSE06 can overstate the gaps of such compounds, so either may be the nearer."], "on_the_method": {"known_error": "We have no test on bands as narrow as its holes', whose masses depend strongly on the functional, and whose real carriers often hop as small polarons."}}, "run_times": {"this_property": ["r²SCAN single point with band energies, 5 runs (18 atoms, 81 k-points): from 13 s (bands at 54 k-points) to 37 s (bands at 320 k-points) on 16 vCPUs (AMD EPYC), summing to 2.5 min.", "r²SCAN single point with band energies (18 atoms, 81 k-points, bands at 2 k-points): 16 s on 4 vCPUs (AMD EPYC).", "BoltzTraP2, band interpolation and Boltzmann transport (18 atoms, 6 bands, 530 irreducible k-points): 5 s on 4 vCPUs (Intel Xeon).", "Together these used 41 vCPU-minutes."]}}